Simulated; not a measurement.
{"formula": "Ni5RuZn4", "space_group": "P4/mmm", "property": "relaxed structure and formation energy", "method": {"name": "r²SCAN", "program": "dft", "known_error": "On magnetic metals in our tests, it missed measured formation enthalpies by 0.08 eV per atom and volumes by 2% on average. Its competing phases and elements may have used any of our builds. Put on one zero, their energies agreed within 0.13 meV per atom in nine of ten, but about one magnetic run in fifty ended in another state."}, "notes": ["A learned potential took the relaxation's first steps, and DFT finished it. No distortion of lower symmetry was looked for, except any that an order of spins or orbitals brings, so the crystal may be unstable against one.", "The hull is built from a list of measured and predicted phases of these elements, in the same method. Most of those were relaxed by a learned potential and then loosely by DFT, which in a few left the potential's cell as it was.", "In our tests the cohesive energies of 22 transition metals missed by 0.4 eV per atom on average, and a compound carries its elements' errors in proportion.", "The states at the Fermi level are averaged over about 0.1 eV.", "A label such as Ni1 counts that element's sites, in the structure's order.", "Our list of phases has no other structure of this formula, so none was compared.", "The calculation leaves out spin–orbit coupling, which is strong on Ru, and can change or remove the moments, and with them the order and any gap."], "caution": "Some of these results are doubtful; see the notes after them.", "values": {"formation_energy_eV_per_atom": -0.16, "energy_above_hull_meV_per_atom": 43, "cohesive_energy_eV_per_atom": 3.7, "band_gap_eV": 0.0, "states_at_fermi_level_per_eV_per_atom": 0.57, "unenhanced_sommerfeld_coefficient_mJ_per_K2_per_mol_of_atoms": 1.34, "density_g_per_cm3": 9.35, "volume_Å3_per_atom": 11.66, "magnetic_order": "ferromagnetic", "kind_of_order_is_decided_in_this_method": false, "net_moment_μB_per_formula_unit": 0.61, "dimensions_of_bonding": 3, "is_polar": false, "nearest_neighbours_Å": {"Ni–Zn": 2.49, "Ni–Ru": 2.55}, "neighbours": {"Ni1": "8 Zn at 2.49 Å and 4 Ni at 2.62 Å [cuboctahedron]", "Ni2": "8 Zn (4 at 2.49 and 4 at 2.50 Å) and 4 Ni at 2.62 Å [cuboctahedron]", "Ni3": "4 Zn at 2.53 Å, 4 Ru at 2.55 Å and 4 Ni at 2.62 Å [cuboctahedron]", "Ru": "8 Ni at 2.55 Å and 4 Ru at 2.62 Å [cuboctahedron]", "Zn1": "8 Ni at 2.49 Å and 4 Zn at 2.62 Å [cuboctahedron]", "Zn2": "8 Ni (4 at 2.50 and 4 at 2.53 Å) and 4 Zn at 2.62 Å [cuboctahedron]"}, "shortest_distances_of_other_pairs_Å": {"Ru–Zn": 3.46}, "lowest_mixture_of_other_formulas": [{"formula": "NiZn", "space_group": "P4/mmm", "share_of_atoms": 0.8, "formation_energy_eV_per_atom": -0.254, "structure_is_from": "the Materials Project"}, {"formula": "Ni", "share_of_atoms": 0.1}, {"formula": "Ru", "share_of_atoms": 0.1}], "energy_above_that_mixture_meV_per_atom": 43}, "structure": {"cell": {"a": 2.625, "c": 16.92}, "sites": [["Ni", "1a", 0, 0, 0], ["Ni", "2g", 0, 0, 0.1966], ["Ni", "2g", 0, 0, 0.3965], ["Ru", "1d", 0.5, 0.5, 0.5], ["Zn", "2h", 0.5, 0.5, 0.0983], ["Zn", "2h", 0.5, 0.5, 0.2953]], "relaxed_in": "r²SCAN", "before_relaxation": {"source": "a calculated one from the Alexandria database", "space_group": "P4/mmm", "cell": {"a": 2.664, "c": 17.163}, "sites": [["Ni", "1a", 0, 0, 0], ["Ni", "2g", 0, 0, 0.1971], ["Ni", "2g", 0, 0, 0.3974], ["Ru", "1d", 0.5, 0.5, 0.5], ["Zn", "2h", 0.5, 0.5, 0.0986], ["Zn", "2h", 0.5, 0.5, 0.2957]]}}, "notes_on_the_results": {"notes": ["The formation energy is relative to ferromagnetic fcc Ni, hcp Ru and hcp Zn.", "The magnetic order is undecided, since the lowest states are too close to rank with confidence. DFT often gives a metal weak moments that the real one lacks, so this one's may not be real."]}, "run_times": {"relaxation_and_ground_state": ["The learned potential PET-OMat, first guess at the structure, which DFT may not use (10 atoms): 7 s on 4 vCPUs (AMD EPYC).", "r²SCAN single point, 7 runs (10 atoms): from 13 s (72 k-points, spin-polarised) to 51 s (676 k-points, spin-polarised) on 4 vCPUs (AMD EPYC), summing to 3.1 min.", "r²SCAN single point, 2 runs (20 atoms, 196 k-points, spin-polarised, light settings): 21 to 35 s each on 16 vCPUs (AMD EPYC).", "r²SCAN relaxation, 2 runs (10 atoms, 392 k-points, spin-polarised, 5 steps): 18 to 20 s each on 16 vCPUs (AMD EPYC).", "r²SCAN single point, 3 runs (20 atoms, 200 k-points, spin-polarised, light settings): 46 to 64 s each on 16 vCPUs (AMD EPYC), summing to 2.6 min.", "r²SCAN single point with band energies (10 atoms, 676 k-points, bands at 214 k-points, spin-polarised): 38 s on 16 vCPUs (AMD EPYC).", "Together these used 90 vCPU-minutes."]}}